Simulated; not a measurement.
{"fragment": "CH3", "formula": "CH3", "covered_by": "PF3*, 3 in the cell, or 2.9 a nm²", "face": "IrAl(110)", "about": "Part of a network of reactions for the thermal atomic layer deposition of IrAl on itself. The slab was cut from the crystal at rev-vdW-DF2's lattice (a = 3.006 Å), and is 6.5 Å thick, with its lowest 50% of atoms held and Al and Ir outermost. In rev-vdW-DF2 it had the lowest surface energy, by only 1 to 3%, of 8 endings of 5 low-index faces that aren't polar, each in its smallest cell, at chemical potentials midway between those of the film's equilibria with its two neighbouring solids. In rev-vdW-DF2's tests of this slab with Cl, CO and an adatom, a finer k-mesh than the energies' moved an energy of adsorption by up to 0.04 eV (2.2%), a wider cell (where the site was the same) by 0.02 eV (1.0%), and more held layers by 0.08 eV (4.1%), where the percentages are of those energies' mean size.", "method": "Plane-wave PAW DFT in our DFT code. rev-vdW-DF2 made the structures and vibrations, from starts that learned potentials proposed, and r²SCAN+rVV10, optB88-vdW and RPBE are single points on those structures. optB88-vdW is close kin to rev-vdW-DF2, so their agreement shows little. RPBE has no dispersion, so it binds large fragments too weakly, to the slab and to each other. A star marks what is adsorbed. Energies are electronic, with no zero-point energy unless they say so. PET-MAD ran with D3 dispersion. The slab is Al32Ir32, with its lowest 32 atoms held, in a cell of 1.02 nm² by 22.5 Å, with a dipole correction. Its k-mesh is 2×2 shifted for structures and 3×3 for energies, which are extrapolated from a Gaussian smearing of 0.2 eV. Each energy had a search for lower electronic states. rev-vdW-DF2's also tested for a magnet, and the other methods have spin only where it found one. In a bond or a structure the slab's atoms are marked (s) and the layer's (l), and z is from the slab's highest atom under the layer alone. Atoms count as bonded within 1.22 times the sum of their covalent radii plus 0.1 Å, and hollows of different stacking aren't told apart. Wavenumbers are with the slab held still, so by the reduced mass the stretch of a bond to one of its atoms is too low, by up to about half where that atom is much the lighter. The layer is held still too, so the stretch of a heavy atom's bond to one of its light atoms can be several times too low. The layer's copies are spectators, and whatever the equation names is added to them. Every structure has that same count, which stay whole on the slab but are arranged anew, and its energy is taken against the layer alone, as its own search arranged it, which needn't be the lowest way. What is added can squeeze the spectators into the rest of a small cell, which can cost more than on a wide face at this coverage. Only a metal atom that is added, bare or in a complex, may bond to spectators, and not if one of its ligands is their like. Any other bond to one counts as another species, and so as another step. Whether such a layer would form, or last at a process's temperature, isn't tested here.", "the_layer_alone_in_rev-vdW-DF2": {"copies_by_their_bonds": {"P to 1 Ir": 3}}, "known_errors": ["Against 9 binding energies of H, O and small molecules on Ru, Rh and Ir, derived from measurements, the mean absolute error was 0.33 eV (29% of the mean size) in rev-vdW-DF2, 0.49 (43%) in r²SCAN+rVV10, 0.33 (29%) in optB88-vdW and 0.29 (25%) in RPBE. In rev-vdW-DF2, all of them were too strong. RPBE's error is mostly that of NH₃ and two alkanes, which it binds too weakly or not at all. In rev-vdW-DF2, 7 differences between them of over 0.2 eV (0.61 on average) were 25% off, and 100% had the right sign. So rev-vdW-DF2 missed our pass mark (0.2 eV and 25%, with differences under 50% off and 85% right in sign). Trends between faces are barely tested. No measured case had a halogen, a precursor or a large ligand, or was on Mo or a compound.", "That check is of clean faces. Among spectators only two values were checked, water's binding among O on Ru and CO's barrier to burning among O on Rh (with 0.44 of a layer, against the measured 0.5), and the mean absolute error was 0.18 eV (20% of the mean size) in rev-vdW-DF2, 0.33 (37%) in r²SCAN+rVV10, 0.18 (21%) in optB88-vdW and 0.27 (30%) in RPBE. These are too few for a pass.", "A lower arrangement may exist. A fragment that is no step's reactant has seldom had such a start.", "Of 161 random states and tops on covered faces, a search twice as long from another seed found one lower by over 0.1 eV for 29 (18%), by 1.12 eV at most, and only a higher one for 25. It found one for 1 of the 2 that had none.", "In 14 random cases with no spin in the narrower cells, VASP's r²SCAN+rVV10 gave the saddles' heights over their two ends within 0.008 eV of this program's on average (1.0% of their mean size), and 0.04 eV at worst."], "search": "The learned potential PET-MAD relaxed 72 starts, and then 32 changes to the lowest. Another learned potential relaxed the lowest again. DFT relaxed 5 of the proposed structures.", "reaction": "CH3(g) → CH3*", "its_energy_eV": {"covered": {"rev-vdW-DF2": -2.05, "r²SCAN+rVV10": -1.91, "optB88-vdW": -2.02, "RPBE": -1.54, "range": "0.51 eV, 27% of their mean size (0.14 eV without RPBE)", "signs": "agree"}, "clean": {"rev-vdW-DF2": -2.04, "r²SCAN+rVV10": -1.93, "optB88-vdW": -1.99, "RPBE": -1.58}}, "rise_from_the_clean_face_eV": {"rev-vdW-DF2": -0.01, "r²SCAN+rVV10": 0.02, "optB88-vdW": -0.03, "RPBE": 0.03, "range": "0.06 eV, of values near zero (0.05 eV without RPBE)", "signs": "too near zero to tell"}, "in_rev-vdW-DF2": {"bonded": "C to 1 Ir", "bonded_on_the_clean_face": "C to 1 Ir", "bonds_to_the_slab_Å": {"C1–Ir(s)": [2.18]}, "own_bonds_Å": {"C1–H2": 1.1, "C1–H3": 1.1, "C1–H4": 1.1}, "bader_charge_e": -0.18, "bader_charges_e": {"C1": -0.17, "H2": -0.0, "H3": -0.01, "H4": 0.01}, "work_function_eV": {"the_layer_alone": 5.23, "with_it": 5.16}, "wavenumbers_cm-1": "70 78 134 444 767 769 1194 1405 1419 2942 3012 3035", "to_the_nearest_spectators_Å": ["H3–F(l) 2.97", "H4–F(l) 3.03", "H2–F(l) 3.90"], "structure_Å": "C1 0.00 0.00 2.09; H2 -0.91 -0.47 2.49; H3 0.87 -0.58 2.44; H4 0.09 1.02 2.49; Ir(s) -0.11 0.08 -0.09; F(l) 3.68 0.22 2.93; F(l) -1.21 3.71 2.93; F(l) -2.86 -3.81 3.01"}, "run_times": ["a search for a fragment's layers with the learned potential PET-MAD (96 atoms): 1,671 s on 16 vCPUs (AMD EPYC).", "anneals by molecular dynamics, and relaxations with a learned potential, and not DFT (76 atoms): 103 s on one shared H100.", "relaxations with a learned potential, and not DFT, 2 runs (76 to 80 atoms): 1 to 3 s each on one shared H100.", "rev-vdW-DF2 relaxation of a slab in our DFT code, 10 runs (76 to 80 atoms): 35 to 269 s each on 16 vCPUs (AMD EPYC, Intel Xeon).", "rev-vdW-DF2 single point on a slab in our DFT code, with a search for lower electronic states, 3 runs (76 to 80 atoms): 18 to 200 s each on 16 vCPUs (AMD EPYC).", "a search for a fragment's poses with the learned potential PET-MAD (68 atoms): 53 s on 16 vCPUs (AMD EPYC).", "a search for a fragment's poses among spectators with the learned potential PET-MAD (80 atoms): 165 s on 16 vCPUs (AMD EPYC).", "r²SCAN+rVV10 single point on a slab in our DFT code, with a search for lower electronic states, 2 runs (76 to 80 atoms): 131 to 133 s each on 16 vCPUs (AMD EPYC).", "optB88-vdW single point on a slab in our DFT code, with a search for lower electronic states, 2 runs (76 to 80 atoms): 56 to 61 s each on 16 vCPUs (AMD EPYC, Intel Xeon).", "RPBE single point on a slab in our DFT code, with a search for lower electronic states, 2 runs (76 to 80 atoms): 20 to 33 s each on 16 vCPUs (AMD EPYC).", "rev-vdW-DF2 force constants of an adsorbate by finite differences in our DFT code (80 atoms): 532 s on 16 vCPUs (Intel Xeon)."]}